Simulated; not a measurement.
{"material": "amorphous Ti₀.₆Si₀.₄O₁.₄₅N₀.₃₆ on InP", "family": "amorphous insulators on silicon, germanium and other cubic channels", "design": {"channel": "InP", "host": "Ti", "guest": "Si", "share": 0.4, "nitrogen": 0.2}, "what": "one cell of amorphous Ti₀.₆Si₀.₄O₁.₄₅N₀.₃₆", "formula": "Ti24N14O59Si16", "method": "Quenched from the melt with the learned potential PET-MAD, which also gave the vibrations, and relaxed with its cell in r²SCAN (our DFT code). The gap with vibrations is from one snapshot, so its difference from the gap at rest is noisy. A gap is at Γ. It passes over one filled level for every 20 anions, and up to as many empty ones that are spread over fewer than ten atoms. The optical permittivity is from r²SCAN in VASP.", "check_against_measurements": {"summary": "This method failed its check, against internal photoemission from one group on 12 channels and photoemission from seven groups on silicon. Between channels, a change in the insulator's conduction edge over the channel's valence edge was 0.68 eV off (root mean square), where 0.5 was allowed and predicting no change gives 0.70. A change of insulator was 0.69 eV off for electrons, against 0.64, and 0.87 for holes, against 0.92. Without silica, both were about twice as far off as predicting no change. Against internal photoemission, the conduction edges of insulators other than silica lay 0.5 eV too low on silicon, on average, and 0.5 eV too high on germanium. Barriers for holes were 0.7 eV too high on average, and Al₂O₃'s and HfO₂'s on silicon 0.9 to 2.3 eV too high. Nine of the alloy channels weren't compared, SiGe among them. The channel's gap, which the barrier for electrons subtracts, is unchecked, as are the density, the permittivity and the bonds.", "properties": {}}, "caveats": ["By our own rule, a cell is partly crystallised if its cations' strongest Bragg peak is over half a perfect crystal's. Glassy ones have 0.15 to 0.4 of it, and some lie between.", "The hybrid's gaps of these glasses can miss those of real films by about 2 eV either way. Silica's is 9.9 eV against a measured 8.9 (Afanas'ev and Stesmans, 2000)."], "quench_ps": 13.8, "partly_crystallised": false, "density_g_cm3": 2.967, "optical_permittivity_zz": 3.951, "gap_ev": {"r2scan": 2.731, "hse06": 3.745, "dielectric_dependent_pbe0": 4.532, "dielectric_dependent_pbe0_with_vibrations": 4.429}, "cations": {"Si": {"anions_around": 4.0, "median_bond_angstrom": 1.634}, "Ti": {"anions_around": 4.917, "median_bond_angstrom": 1.91}}, "largest_force_left_ev_angstrom": 0.051, "structure_from_learned_potential": {"lattice_angstrom": [[11.527, 0.0, 0.0], [0.0, 11.527, 0.0], [0.0, 0.0, 11.527]], "sites_fractional": [["O", 0.7408, 0.5561, 0.4594], ["O", 0.6345, 0.6431, 0.7811], ["O", 0.6851, 0.368, 0.8962], ["Ti", 0.7878, 0.4768, 0.5948], ["O", 0.5913, 0.5953, 0.0038], ["Ti", 0.9864, 0.2841, 0.7584], ["Ti", 0.6603, 0.8737, 0.0437], ["O", 0.3672, 0.0153, 0.8573], ["Ti", 0.2555, 0.0613, 0.3864], ["O", 0.2277, 0.579, 0.6864], ["O", 0.7306, 0.7752, 0.9405], ["O", 0.3881, 0.7793, 0.7935], ["N", 0.642, 0.9549, 0.298], ["N", 0.3039, 0.9228, 0.1269], ["O", 0.0559, 0.1889, 0.4356], ["Ti", 0.7092, 0.5408, 0.2933], ["Si", 0.3031, 0.1442, 0.8616], ["Ti", 0.0014, 0.0989, 0.2855], ["O", 0.7428, 0.8375, 0.5445], ["Ti", 0.3469, 0.2979, 0.3472], ["O", 0.8558, 0.6142, 0.6239], ["Si", 0.7513, 0.2761, 0.8133], ["Si", 0.7892, 0.2781, 0.2354], ["Ti", 0.5051, 0.6316, 0.1415], ["O", 0.1769, 0.9999, 0.5327], ["N", 0.2443, 0.1682, 0.7248], ["O", 0.0791, 0.3095, 0.1081], ["O", 0.3118, 0.4599, 0.3554], ["Si", 0.6172, 0.8131, 0.3087], ["O", 0.9781, 0.9217, 0.5867], ["N", 0.4949, 0.2379, 0.3465], ["O", 0.4092, 0.2409, 0.8741], ["Si", 0.2644, 0.552, 0.2615], ["O", 0.44, 0.2955, 0.6479], ["N", 0.254, 0.134, 0.0049], ["O", 0.0052, 0.5231, 0.0513], ["Ti", 0.9642, 0.5832, 0.9116], ["O", 0.0107, 0.4451, 0.2851], ["Si", 0.3613, 0.1822, 0.625], ["N", 0.3744, 0.8412, 0.5829], ["O", 0.0534, 0.275, 0.8962], ["Si", 0.0625, 0.8564, 0.8398], ["N", 0.2421, 0.1878, 0.2703], ["O", 0.9485, 0.706, 0.4094], ["O", 0.1456, 0.8537, 0.7224], ["Ti", 0.5315, 0.2462, 0.1853], ["Ti", 0.9547, 0.221, 0.0184], ["Si", 0.6879, 0.9537, 0.6069], ["Si", 0.4, 0.8689, 0.4407], ["N", 0.414, 0.0118, 0.3991], ["O", 0.876, 0.3748, 0.5003], ["O", 0.5207, 0.9181, 0.9868], ["Ti", 0.4387, 0.9243, 0.7198], ["O", 0.0114, 0.097, 0.1129], ["Ti", 0.4014, 0.0106, 0.0294], ["Ti", 0.5147, 0.3148, 0.7857], ["O", 0.9118, 0.2463, 0.3016], ["N", 0.8375, 0.3104, 0.0938], ["O", 0.8354, 0.3491, 0.7207], ["O", 0.1118, 0.8246, 0.154], ["O", 0.1266, 0.9229, 0.9431], ["O", 0.8554, 0.2015, 0.8747], ["O", 0.8035, 0.5644, 0.9205], ["O", 0.2833, 0.8427, 0.3632], ["Ti", 0.2556, 0.7933, 0.214], ["Si", 0.926, 0.0042, 0.6899], ["O", 0.4662, 0.6152, 0.6277], ["O", 0.872, 0.0164, 0.2927], ["O", 0.1662, 0.6431, 0.322], ["O", 0.4329, 0.0649, 0.6421], ["O", 0.7716, 0.55, 0.1532], ["Ti", 0.3423, 0.705, 0.67], ["O", 0.5937, 0.9099, 0.7014], ["Si", 0.1148, 0.884, 0.5852], ["O", 0.4832, 0.4695, 0.8069], ["Ti", 0.1039, 0.4981, 0.6546], ["O", 0.1231, 0.0018, 0.2933], ["O", 0.6421, 0.2134, 0.7556], ["Ti", 0.7283, 0.4309, 0.0435], ["O", 0.6061, 0.3692, 0.1111], ["O", 0.5846, 0.7719, 0.1714], ["O", 0.013, 0.4913, 0.7926], ["O", 0.7226, 0.7234, 0.3377], ["Ti", 0.8096, 0.7056, 0.4879], ["O", 0.6365, 0.0493, 0.5175], ["N", 0.2863, 0.2018, 0.4959], ["Si", 0.0792, 0.6617, 0.4339], ["N", 0.6923, 0.167, 0.2404], ["Ti", 0.5647, 0.0827, 0.3824], ["O", 0.5539, 0.5518, 0.2613], ["O", 0.9961, 0.1296, 0.6859], ["O", 0.0715, 0.5366, 0.5006], ["O", 0.5069, 0.7883, 0.3922], ["O", 0.0211, 0.7257, 0.8766], ["Ti", 0.9948, 0.3435, 0.4155], ["Si", 0.0609, 0.4429, 0.1538], ["Ti", 0.1416, 0.1794, 0.5897], ["Si", 0.552, 0.55, 0.715], ["O", 0.1969, 0.4791, 0.1604], ["Si", 0.7456, 0.0275, 0.2203], ["O", 0.3794, 0.3245, 0.1688], ["N", 0.3471, 0.6503, 0.185], ["O", 0.64, 0.4596, 0.649], ["O", 0.7362, 0.3861, 0.3078], ["O", 0.4846, 0.1166, 0.1124], ["O", 0.1342, 0.76, 0.5207], ["Ti", 0.1455, 0.9676, 0.0931], ["Si", 0.6854, 0.6483, 0.9101], ["O", 0.7913, 0.0233, 0.6727], ["N", 0.0872, 0.3345, 0.6297], ["Ti", 0.2433, 0.2501, 0.1227], ["N", 0.7602, 0.9807, 0.0844], ["O", 0.9507, 0.9361, 0.8096]]}, "structure_after_r2scan": {"lattice_angstrom": [[11.791, 0.029, 0.301], [0.029, 11.509, 0.215], [0.301, 0.215, 11.304]], "sites_fractional": [["O", 0.7483, 0.5567, 0.4597], ["O", 0.6414, 0.6319, 0.7796], ["O", 0.7101, 0.3847, 0.9075], ["Ti", 0.7929, 0.4772, 0.5974], ["O", 0.5991, 0.6026, 0.0076], ["Ti", 0.9795, 0.2716, 0.7534], ["Ti", 0.6607, 0.8795, 0.0327], ["O", 0.3588, 0.0064, 0.8553], ["Ti", 0.2573, 0.0516, 0.377], ["O", 0.2393, 0.5696, 0.6751], ["O", 0.7271, 0.7854, 0.9205], ["O", 0.386, 0.767, 0.7987], ["N", 0.6379, 0.9554, 0.3023], ["N", 0.3093, 0.929, 0.1264], ["O", 0.0546, 0.1795, 0.4336], ["Ti", 0.7044, 0.5398, 0.3011], ["Si", 0.2951, 0.1358, 0.8556], ["Ti", 0.9926, 0.0913, 0.2886], ["O", 0.7415, 0.8413, 0.543], ["Ti", 0.3465, 0.2963, 0.341], ["O", 0.8463, 0.6201, 0.6235], ["Si", 0.7539, 0.2812, 0.8274], ["Si", 0.7869, 0.2765, 0.245], ["Ti", 0.5088, 0.6362, 0.1464], ["O", 0.1724, 0.9986, 0.5295], ["N", 0.2397, 0.1635, 0.7201], ["O", 0.0936, 0.3108, 0.1044], ["O", 0.3034, 0.4563, 0.3548], ["Si", 0.6136, 0.8131, 0.3072], ["O", 0.9726, 0.92, 0.5887], ["N", 0.4925, 0.2387, 0.3424], ["O", 0.4023, 0.2289, 0.8627], ["Si", 0.262, 0.5546, 0.2612], ["O", 0.4403, 0.2842, 0.6297], ["N", 0.2501, 0.1295, 0.0052], ["O", 0.0071, 0.5188, 0.0508], ["Ti", 0.9685, 0.5904, 0.9134], ["O", 0.0179, 0.4365, 0.2868], ["Si", 0.3556, 0.1742, 0.6162], ["N", 0.3721, 0.8329, 0.5854], ["O", 0.0486, 0.28, 0.8894], ["Si", 0.0569, 0.8658, 0.8501], ["N", 0.2486, 0.1844, 0.2645], ["O", 0.9491, 0.7122, 0.4051], ["O", 0.1364, 0.86, 0.7264], ["Ti", 0.5349, 0.2494, 0.1789], ["Ti", 0.9579, 0.2275, 0.0215], ["Si", 0.6854, 0.9535, 0.6094], ["Si", 0.3967, 0.8665, 0.4393], ["N", 0.4149, 0.0107, 0.398], ["O", 0.8758, 0.3747, 0.5011], ["O", 0.5268, 0.9306, 0.9764], ["Ti", 0.4325, 0.9159, 0.7209], ["O", 0.0091, 0.1024, 0.1162], ["Ti", 0.4073, 0.0175, 0.024], ["Ti", 0.5076, 0.3037, 0.7681], ["O", 0.904, 0.2374, 0.3113], ["N", 0.8444, 0.3172, 0.1024], ["O", 0.8386, 0.3463, 0.722], ["O", 0.1237, 0.8255, 0.1532], ["O", 0.1185, 0.9392, 0.945], ["O", 0.8536, 0.2007, 0.8864], ["O", 0.811, 0.5785, 0.9246], ["O", 0.2812, 0.8527, 0.3643], ["Ti", 0.2597, 0.7964, 0.2132], ["Si", 0.9168, 0.9983, 0.6942], ["O", 0.4817, 0.6105, 0.6292], ["O", 0.8647, 0.0101, 0.291], ["O", 0.1669, 0.6461, 0.325], ["O", 0.4261, 0.0563, 0.6341], ["O", 0.7759, 0.5583, 0.1619], ["Ti", 0.3536, 0.6913, 0.6733], ["O", 0.5858, 0.9066, 0.7033], ["Si", 0.1071, 0.8844, 0.5876], ["O", 0.4872, 0.4552, 0.8094], ["Ti", 0.1149, 0.4916, 0.6533], ["O", 0.1207, 0.003, 0.2856], ["O", 0.6436, 0.2211, 0.7796], ["Ti", 0.7399, 0.4402, 0.0526], ["O", 0.6141, 0.3789, 0.1203], ["O", 0.5868, 0.7784, 0.1673], ["O", 0.0183, 0.5103, 0.7853], ["O", 0.7155, 0.7242, 0.3393], ["Ti", 0.8084, 0.7095, 0.4848], ["O", 0.6372, 0.0536, 0.52], ["N", 0.282, 0.1967, 0.488], ["Si", 0.0748, 0.6685, 0.4367], ["N", 0.6912, 0.1664, 0.2408], ["Ti", 0.5631, 0.083, 0.3852], ["O", 0.552, 0.556, 0.2701], ["O", 0.99, 0.1215, 0.6859], ["O", 0.0645, 0.5454, 0.5116], ["O", 0.4982, 0.7835, 0.3863], ["O", 0.0258, 0.7337, 0.8969], ["Ti", 0.9918, 0.332, 0.4153], ["Si", 0.0706, 0.4419, 0.1512], ["Ti", 0.1399, 0.1751, 0.5824], ["Si", 0.5612, 0.5409, 0.7182], ["O", 0.1989, 0.4902, 0.1566], ["Si", 0.7429, 0.0264, 0.2196], ["O", 0.3834, 0.3296, 0.1628], ["N", 0.3512, 0.6534, 0.1863], ["O", 0.6449, 0.4479, 0.6504], ["O", 0.7327, 0.3831, 0.3178], ["O", 0.4844, 0.1257, 0.1033], ["O", 0.1265, 0.7645, 0.5206], ["Ti", 0.151, 0.9765, 0.0958], ["Si", 0.6917, 0.6538, 0.9056], ["O", 0.7849, 0.0174, 0.6782], ["N", 0.0801, 0.3277, 0.6219], ["Ti", 0.2536, 0.251, 0.1166], ["N", 0.7574, 0.9799, 0.0818], ["O", 0.9401, 0.9327, 0.8188]]}, "run_times": ["r²SCAN and HSE06 on the channel's crystal in our DFT code (8 atoms): 28 s on 16 vCPUs (AMD EPYC).", "melt, quench and vibrations of the glass with PET-MAD, 6 runs (113 atoms): 1,363 to 2,914 s each on 4 vCPUs (AMD EPYC, Intel Xeon).", "r²SCAN relaxation of the glass in our DFT code, 6 runs (113 atoms): 298 to 844 s each on 16 vCPUs (Intel Xeon).", "levels of the glass in our DFT code, once with HSE06 and twice with dielectric-dependent PBE0, 6 runs (113 atoms): 553 to 2,884 s each on 16 vCPUs (AMD EPYC, Intel Xeon).", "melt and quench of the insulator on the channel with PET-MAD, 10 runs (254 atoms): 646 to 1,513 s each on 16 vCPUs (AMD EPYC, Intel Xeon).", "r²SCAN relaxation of the stack in our DFT code, 10 runs (254 atoms): 183 to 639 s each on 16 vCPUs (AMD EPYC, Intel Xeon)."]}